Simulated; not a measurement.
{"series": "The ions of WF3Clₙ, in the gas", "what_changes": "the number of Cl ligands, n", "about": "These values are gathered from the members' own records, and the series may have further members that aren't given here. A pair of members is compared in the methods that have both. The methods disagree on it if two put it in opposite orders, each by more than any stated margin, and it's otherwise too close to tell if one is within that margin. Signs are counted likewise. A percentage is null where the mean size is within the margin. Agreement between methods doesn't show that they're right.", "quantities": [{"quantity": "the vertical ionisation energy, in eV", "methods_and_checks": ["Single points in PySCF, in a triple-zeta basis with diffuse functions (quadruple zeta for CCSD(T)), on ωB97X-D3(BJ) structures, with a shared spin–orbit shift and, unless the value is vertical, zero-point energy. A member may never have been made. The check that follows covers only the members that are marked as within it. On 24 measured vertical ionisation energies of transition metals' compounds (d⁰ and d¹⁰ halides and oxides, metallocenes and two carbonyls), ωB97M-V is off by a mean of 0.22 eV (2.3%), which passes the limit of 5% that was set beforehand, as do its trends."], "members": [{"member": "WF3", "note": "The doublet of WF3 lies too close to its quartet to be sure of its spin.", "ωB97M-V": 9.07, "PBE0-D3(BJ)": 9.12, "r²SCAN-D4": 8.92, "B2GP-PLYP-D3(BJ)": 9.0, "CCSD(T)": 9.04}, {"member": "WF3Cl", "note": "The triplet of WF3Cl lies too close to its singlet to be sure of its spin.", "ωB97M-V": 9.55, "PBE0-D3(BJ)": 9.29, "r²SCAN-D4": 9.1, "B2GP-PLYP-D3(BJ)": 9.33, "CCSD(T)": 9.44}, {"member": "WF3Cl2", "ωB97M-V": 9.42, "PBE0-D3(BJ)": 9.18, "r²SCAN-D4": 8.84, "B2GP-PLYP-D3(BJ)": 9.01, "CCSD(T)": 9.17}, {"member": "WF3Cl3", "ωB97M-V": 11.82, "PBE0-D3(BJ)": 11.51, "r²SCAN-D4": 11.28, "B2GP-PLYP-D3(BJ)": 11.7, "CCSD(T)": 11.74}], "agreement": {"margin": 0.05, "all methods": {"on_each_member's_sign": {"agree": 4, "disagree": 0}, "on_each_pair's_order": {"agree": 5, "disagree": 1}}, "PBE0-D3(BJ) against ωB97M-V": {"on_each_member's_sign": {"agree": 4, "disagree": 0}, "on_each_pair's_order": {"agree": 6, "disagree": 0}, "mean_difference": -0.19, "mean_absolute_difference_as_percent_of_the_mean_size": 2.2, "mean_absolute_difference_in_changes_between_members_as_percent_of_their_mean_size": 13.1}, "r²SCAN-D4 against ωB97M-V": {"on_each_member's_sign": {"agree": 4, "disagree": 0}, "on_each_pair's_order": {"agree": 5, "disagree": 1}, "mean_difference": -0.43, "mean_absolute_difference_as_percent_of_the_mean_size": 4.3, "mean_absolute_difference_in_changes_between_members_as_percent_of_their_mean_size": 16.5}, "B2GP-PLYP-D3(BJ) against ωB97M-V": {"on_each_member's_sign": {"agree": 4, "disagree": 0}, "on_each_pair's_order": {"agree": 5, "disagree": 0, "too_close_to_tell": 1}, "mean_difference": -0.205, "mean_absolute_difference_as_percent_of_the_mean_size": 2.1, "mean_absolute_difference_in_changes_between_members_as_percent_of_their_mean_size": 13.4}, "CCSD(T) against ωB97M-V": {"on_each_member's_sign": {"agree": 4, "disagree": 0}, "on_each_pair's_order": {"agree": 6, "disagree": 0}, "mean_difference": -0.118, "mean_absolute_difference_as_percent_of_the_mean_size": 1.2, "mean_absolute_difference_in_changes_between_members_as_percent_of_their_mean_size": 8.2}}}, {"quantity": "the adiabatic ionisation energy, in eV", "methods_and_checks": ["Single points in PySCF, in a triple-zeta basis with diffuse functions (quadruple zeta for CCSD(T)), on ωB97X-D3(BJ) structures, with a shared spin–orbit shift and, unless the value is vertical, zero-point energy. A member may never have been made. Each ion has the lowest form that any start reached. Other isomers weren't searched for, and may lie lower. The check that follows covers only the members that are marked as within it. On 23 measured adiabatic ionisation energies of transition metals' compounds (small oxides, carbonyls, Cp compounds and three monofluorides), ωB97M-V is off by a mean of 0.22 eV (2.9%), which passes the limit of 5% that was set beforehand, as do its trends."], "members": [{"member": "WF3", "note": "The methods disagree on the spin of WF3⁺: the triplet is lower in PBE0-D3(BJ) and B2GP-PLYP-D3(BJ), by up to 0.09 eV. The relaxed WF3⁺ is taken as the singlet in every method. The spin–orbit shift, which is only rough for a transition metal's ions, is 0.30 eV for this value. Its own record has more doubts.", "ωB97M-V": 8.37, "PBE0-D3(BJ)": 8.52, "r²SCAN-D4": 8.28, "B2GP-PLYP-D3(BJ)": 8.43, "CCSD(T)": 8.51}, {"member": "WF3Cl", "note": "The triplet of WF3Cl lies too close to its singlet to be sure of its spin.", "ωB97M-V": 8.63, "PBE0-D3(BJ)": 8.37, "r²SCAN-D4": 8.32, "B2GP-PLYP-D3(BJ)": 8.49, "CCSD(T)": 8.64}, {"member": "WF3Cl2", "ωB97M-V": 8.91, "PBE0-D3(BJ)": 8.71, "r²SCAN-D4": 8.45, "B2GP-PLYP-D3(BJ)": 8.64, "CCSD(T)": 8.79}, {"member": "WF3Cl3", "ωB97M-V": 10.78, "PBE0-D3(BJ)": 10.68, "r²SCAN-D4": 10.66, "B2GP-PLYP-D3(BJ)": 10.8, "CCSD(T)": 10.85}], "agreement": {"margin": 0.05, "all methods": {"on_each_member's_sign": {"agree": 4, "disagree": 0}, "on_each_pair's_order": {"agree": 5, "disagree": 1}}, "PBE0-D3(BJ) against ωB97M-V": {"on_each_member's_sign": {"agree": 4, "disagree": 0}, "on_each_pair's_order": {"agree": 5, "disagree": 1}, "mean_difference": -0.103, "mean_absolute_difference_as_percent_of_the_mean_size": 1.9, "mean_absolute_difference_in_changes_between_members_as_percent_of_their_mean_size": 17.7}, "r²SCAN-D4 against ωB97M-V": {"on_each_member's_sign": {"agree": 4, "disagree": 0}, "on_each_pair's_order": {"agree": 5, "disagree": 0, "too_close_to_tell": 1}, "mean_difference": -0.245, "mean_absolute_difference_as_percent_of_the_mean_size": 2.7, "mean_absolute_difference_in_changes_between_members_as_percent_of_their_mean_size": 17.3}, "B2GP-PLYP-D3(BJ) against ωB97M-V": {"on_each_member's_sign": {"agree": 4, "disagree": 0}, "on_each_pair's_order": {"agree": 6, "disagree": 0}, "mean_difference": -0.0825, "mean_absolute_difference_as_percent_of_the_mean_size": 1.3, "mean_absolute_difference_in_changes_between_members_as_percent_of_their_mean_size": 15.3}, "CCSD(T) against ωB97M-V": {"on_each_member's_sign": {"agree": 4, "disagree": 0}, "on_each_pair's_order": {"agree": 6, "disagree": 0}, "mean_difference": 0.025, "mean_absolute_difference_as_percent_of_the_mean_size": 0.9, "mean_absolute_difference_in_changes_between_members_as_percent_of_their_mean_size": 11.2}}}, {"quantity": "the adiabatic electron affinity, in eV", "methods_and_checks": ["Single points in PySCF, in a triple-zeta basis with diffuse functions (quadruple zeta for CCSD(T)), on ωB97X-D3(BJ) structures, with a shared spin–orbit shift and, unless the value is vertical, zero-point energy. A member may never have been made. Each ion has the lowest form that any start reached. Other isomers weren't searched for, and may lie lower. The check that follows covers only the members that are marked as within it. On 36 measured adiabatic electron affinities of transition metals' compounds (mostly oxides and carbonyls, with only two halides), ωB97M-V is off by a mean of 0.20 eV (9.8%), which passes the limit of 12% that was set beforehand, as do its trends."], "members": [{"member": "WF3", "note": "The doublet of WF3 lies too close to its quartet to be sure of its spin.", "ωB97M-V": 1.26, "PBE0-D3(BJ)": 1.09, "r²SCAN-D4": 1.11, "B2GP-PLYP-D3(BJ)": 1.25, "CCSD(T)": 1.31}, {"member": "WF3Cl", "note": "The triplet of WF3Cl lies too close to its singlet to be sure of its spin.", "ωB97M-V": 2.38, "PBE0-D3(BJ)": 2.28, "r²SCAN-D4": 2.12, "B2GP-PLYP-D3(BJ)": 2.32, "CCSD(T)": 2.4}, {"member": "WF3Cl2", "ωB97M-V": 3.09, "PBE0-D3(BJ)": 2.87, "r²SCAN-D4": 2.65, "B2GP-PLYP-D3(BJ)": 2.89, "CCSD(T)": 3.04}, {"member": "WF3Cl3", "ωB97M-V": 4.17, "PBE0-D3(BJ)": 3.83, "r²SCAN-D4": 3.55, "B2GP-PLYP-D3(BJ)": 3.82, "CCSD(T)": 4.03}], "agreement": {"margin": 0.05, "all methods": {"on_each_member's_sign": {"agree": 4, "disagree": 0}, "on_each_pair's_order": {"agree": 6, "disagree": 0}}, "PBE0-D3(BJ) against ωB97M-V": {"on_each_member's_sign": {"agree": 4, "disagree": 0}, "on_each_pair's_order": {"agree": 6, "disagree": 0}, "mean_difference": -0.207, "mean_absolute_difference_as_percent_of_the_mean_size": 7.6, "mean_absolute_difference_in_changes_between_members_as_percent_of_their_mean_size": 8.2}, "r²SCAN-D4 against ωB97M-V": {"on_each_member's_sign": {"agree": 4, "disagree": 0}, "on_each_pair's_order": {"agree": 6, "disagree": 0}, "mean_difference": -0.367, "mean_absolute_difference_as_percent_of_the_mean_size": 13.5, "mean_absolute_difference_in_changes_between_members_as_percent_of_their_mean_size": 16.8}, "B2GP-PLYP-D3(BJ) against ωB97M-V": {"on_each_member's_sign": {"agree": 4, "disagree": 0}, "on_each_pair's_order": {"agree": 6, "disagree": 0}, "mean_difference": -0.155, "mean_absolute_difference_as_percent_of_the_mean_size": 5.7, "mean_absolute_difference_in_changes_between_members_as_percent_of_their_mean_size": 12.3}, "CCSD(T) against ωB97M-V": {"on_each_member's_sign": {"agree": 4, "disagree": 0}, "on_each_pair's_order": {"agree": 6, "disagree": 0}, "mean_difference": -0.03, "mean_absolute_difference_as_percent_of_the_mean_size": 2.4, "mean_absolute_difference_in_changes_between_members_as_percent_of_their_mean_size": 6.8}}}, {"quantity": "the peak of the total cross section for ionisation by electrons, in Å²", "methods_and_checks": ["The binary-encounter-Bethe (BEB) model, on PySCF's Hartree–Fock orbitals with its threshold moved to DFT's ionisation energy, or on G₀W₀'s levels from ωB97X-D3(BJ). Both have core potentials beyond Ne. On 1 measured peak cross section of a transition metal's compound, BEB on Hartree–Fock's levels is off by 0.30 Å² (2.0%), but that is too few to judge."], "members": [{"member": "WF3", "note": "The doublet of WF3 lies too close to its quartet to be sure of its spin.", "BEB on Hartree–Fock's levels": 7.23, "BEB on G₀W₀'s levels": 8.54}, {"member": "WF3Cl", "note": "The triplet of WF3Cl lies too close to its singlet to be sure of its spin.", "BEB on Hartree–Fock's levels": 9.38, "BEB on G₀W₀'s levels": 11.1}, {"member": "WF3Cl2", "BEB on Hartree–Fock's levels": 11.7, "BEB on G₀W₀'s levels": 14.0}, {"member": "WF3Cl3", "BEB on Hartree–Fock's levels": 14.1, "BEB on G₀W₀'s levels": 17.0}], "agreement": {"BEB on G₀W₀'s levels against BEB on Hartree–Fock's levels": {"on_each_member's_sign": {"agree": 4, "disagree": 0}, "on_each_pair's_order": {"agree": 6, "disagree": 0}, "mean_difference": 2.06, "mean_absolute_difference_as_percent_of_the_mean_size": 19.4, "mean_absolute_difference_in_changes_between_members_as_percent_of_their_mean_size": 23.3}}}, {"quantity": "the mean static electronic polarisability, in Å³", "methods_and_checks": ["ωB97M-V without its VV10 term, in PySCF, with all electrons in x2c-TZVPPall and diffuse functions. The polarisability is the electronic part alone, from the dipole in small static fields. The check that follows covers only the members that are marked as within it. On 16 measured polarisabilities (of hydrides, halides, three metallocenes and OsO4), ωB97M-V is off by a mean of 0.31 Å³ (3.6%), which passes the limit of 6% that was set beforehand, as do its trends."], "members": [{"member": "WF3", "note": "The doublet of WF3 lies too close to its quartet to be sure of its spin.", "ωB97M-V": 5.88}, {"member": "WF3Cl", "note": "The triplet of WF3Cl lies too close to its singlet to be sure of its spin.", "ωB97M-V": 8.41}, {"member": "WF3Cl2", "ωB97M-V": 10.6}, {"member": "WF3Cl3", "ωB97M-V": 14.1}]}]}